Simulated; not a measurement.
{"material": "amorphous Si₇₉Mg₂₁ oxynitride with 58% N", "family": "silicate glasses and oxynitrides", "design": {"base": "Si", "second": "Mg", "second_percent": 21, "third": null, "third_percent": 0, "fourth": null, "fourth_percent": 0, "nitrogen": 58}, "nominal_atomic_percent": {"Mg": 8.8, "N": 33.71, "O": 24.41, "Si": 33.09}, "method": "One cell of this glass, which learned potentials quenched from the melt and DFT then relaxed. One cell's values scatter about the glass's. Springs kept the hot anions from pairing. So fast a quench leaves more disorder than a real glass has, and the composition may really crystallise or unmix. VASP then calculated the cells in r²SCAN+rVV10 at one k-point, without spin. A cell counts as relaxed if no force is over 0.15 eV/Å. A learned potential proposes how the ions follow a strain or a field, and directions in which it slides are pinned. That can leave one cell's modulus a fifth too high. The moduli are Voigt's averages, an upper bound. Neighbours are counted within 1.32 times the cation's usual distance to its three nearest anions, and their means are over the cations. The mean bond length averages each kind of bond's median. The formation energy is from the elements' crystals and molecules, whose runs had their own cutoff and k-meshes, with no correction. The electrons' responses are plain r²SCAN's. The spectrum is of independent electrons on a finer mesh, with the empty bands raised by HSE06's shift. Tauc's line is fitted where α is 30,000 to 200,000 per cm, and no gap is given where it ends well below the cells' lowest transitions. The index is at 633 nm, from ε∞ in a finite field, with that spectrum's dispersion.", "check_against_measurements": {"summary": "Against measurements on dense films and bulk glasses of oxides and oxynitrides, this method's mean error, and its root-mean-square error in a change, were: density 1% low and 5% (45 cases); Young's modulus 18% low and 21% (29 cases); index 1% high and 3% (34 cases); dielectric constant κ 3% low and 37% (76 cases); Tauc gap 13% low and 23% (31 cases, and 1 with no value). Over amorphous materials of all sorts, they were 1% high and 2% for 50 bond lengths, and 1% high and 13% for 53 coordination numbers. No formation energy or thermal conductivity was compared.", "properties": {"density": {"bar": "met", "least_change_taken_as_resolved": "12%"}, "Young's modulus": {"bar": "missed, with an error in a change of 21% (23% among films), against a bar of 11% and 64% for predicting no change", "least_change_taken_as_resolved": "26%"}, "refractive index": {"bar": "missed, with an error in a change of 4.1% among films, against a bar of 3.5% and 19% for predicting no change", "least_change_taken_as_resolved": "7%"}, "dielectric constant κ": {"bar": "missed, with an error in a change of 37% (45% among films), against a bar of 15% and 90% for predicting no change", "least_change_taken_as_resolved": "57%"}, "Tauc gap": {"bar": "missed, with an error in a change of 23%, against a bar of 9% and 39% for predicting no change", "least_change_taken_as_resolved": "26%"}, "mean bond length": {"bar": "missed, with an error in a change of 2.7% among films, against a bar of 2% and 22% for predicting no change", "least_change_taken_as_resolved": "4%"}, "mean coordination number": {"bar": "missed, with an error in a change of 13% (15% among films), against a bar of 10% and 69% for predicting no change", "least_change_taken_as_resolved": "17%"}}}, "atoms_in_the_cell": {"Mg": 9, "N": 34, "O": 24, "Si": 33}, "density_g_per_cm3": 2.962, "youngs_modulus_gpa": 192.027, "mean_coordination": 4.143, "mean_bond_length_angstrom": 1.81, "formation_energy_ev_per_atom": -1.811, "static_dielectric_constant": 8.141, "refractive_index": 1.862, "tauc_gap_ev": 4.978, "bulk_modulus_gpa": 130.4, "shear_modulus_gpa": 76.531, "electronic_dielectric_constant": 3.388, "hse06_gap_between_levels_at_gamma_ev": 4.473, "failures": [], "structure_from_the_learned_potential": {"cubic_cell_side_angstrom": 10.428, "positions_angstrom": {"Mg": [[6.192, 8.817, 0.787], [4.499, 3.52, 7.836], [0.805, 5.967, 3.039], [5.794, 1.293, 5.806], [6.204, 6.167, 2.567], [6.163, 4.902, 5.791], [2.911, 5.529, 0.575], [9.08, 6.024, 5.553], [0.409, 3.515, 7.822]], "N": [[10.261, 7.44, 4.264], [9.098, 9.833, 2.78], [2.483, 0.959, 5.97], [9.93, 9.854, 8.15], [0.693, 5.47, 0.905], [1.098, 2.483, 9.424], [8.195, 4.18, 5.519], [0.812, 7.613, 8.987], [2.073, 6.048, 4.965], [5.073, 9.619, 9.781], [2.924, 6.415, 2.553], [9.561, 2.052, 4.136], [3.67, 3.674, 10.198], [2.805, 9.063, 1.217], [2.912, 0.994, 0.509], [8.682, 3.855, 0.414], [8.964, 9.666, 5.428], [2.56, 3.742, 6.659], [9.291, 6.178, 9.413], [0.421, 0.118, 0.749], [1.386, 8.909, 6.238], [1.532, 0.56, 3.326], [2.5, 8.691, 3.982], [0.375, 5.465, 7.008], [7.423, 9.569, 8.04], [4.486, 2.459, 4.82], [9.478, 4.651, 3.046], [8.808, 3.722, 8.154], [5.059, 7.999, 2.589], [5.007, 5.01, 3.951], [0.443, 2.698, 1.742], [2.533, 9.847, 8.607], [4.433, 6.535, 9.768], [4.909, 0.079, 7.097]], "O": [[7.606, 7.917, 3.528], [3.537, 1.84, 8.399], [6.823, 5.182, 9.262], [6.302, 2.964, 6.949], [6.938, 6.736, 5.772], [8.378, 9.496, 0.172], [10.206, 7.928, 1.177], [6.943, 3.341, 3.401], [8.509, 1.388, 9.609], [7.328, 0.922, 4.338], [4.733, 2.753, 2.18], [5.92, 9.114, 5.052], [5.238, 7.918, 7.488], [5.053, 5.307, 7.325], [1.764, 3.033, 4.19], [9.163, 7.505, 7.022], [6.235, 2.577, 10.395], [8.46, 1.607, 6.599], [8.014, 1.608, 1.67], [4.346, 7.1, 5.186], [2.811, 6.429, 7.547], [5.609, 4.89, 1.108], [6.845, 7.004, 0.777], [6.458, 10.074, 2.438]], "Si": [[2.767, 2.306, 9.794], [3.33, 0.481, 7.448], [5.667, 7.684, 5.856], [3.432, 9.864, 10.163], [2.015, 5.355, 6.549], [4.322, 6.494, 8.109], [7.814, 2.401, 0.276], [8.783, 0.937, 5.181], [8.579, 10.26, 9.137], [9.652, 9.44, 1.222], [1.96, 0.07, 1.68], [0.702, 2.102, 3.371], [3.345, 8.074, 2.536], [6.177, 8.798, 3.476], [1.416, 7.712, 4.98], [2.041, 10.111, 4.876], [10.181, 6.627, 8.031], [5.248, 3.358, 3.613], [9.079, 8.616, 4.015], [8.519, 3.603, 3.969], [2.876, 2.625, 5.38], [1.117, 9.066, 8.042], [8.394, 4.747, 9.373], [10.007, 4.238, 1.476], [7.93, 3.181, 6.884], [0.087, 6.81, 0.009], [3.641, 6.026, 4.111], [7.789, 0.531, 2.792], [0.507, 1.756, 0.342], [8.816, 9.111, 7.044], [5.932, 6.016, 10.326], [5.669, 9.531, 8.2], [5.019, 3.39, 0.731]]}}, "structure_relaxed_by_dft": {"cubic_cell_side_angstrom": 10.399, "positions_angstrom": {"Mg": [[6.193, 8.772, 0.794], [4.454, 3.509, 7.809], [0.805, 5.953, 3.041], [5.78, 1.308, 5.775], [6.213, 6.105, 2.554], [6.143, 4.857, 5.765], [2.912, 5.496, 0.587], [9.039, 6.037, 5.552], [0.405, 3.495, 7.788]], "N": [[10.235, 7.422, 4.266], [9.06, 9.824, 2.788], [2.475, 0.955, 5.92], [9.959, 9.853, 8.14], [0.701, 5.44, 0.909], [1.052, 2.435, 9.379], [8.202, 4.175, 5.55], [0.813, 7.6, 8.978], [2.06, 6.033, 4.945], [5.108, 9.602, 9.763], [2.903, 6.391, 2.539], [9.548, 2.061, 4.143], [3.642, 3.642, 10.147], [2.805, 9.038, 1.195], [2.953, 0.976, 0.477], [8.595, 3.931, 0.471], [8.948, 9.654, 5.42], [2.514, 3.726, 6.608], [9.265, 6.172, 9.403], [0.412, 0.099, 0.708], [1.394, 8.89, 6.22], [1.511, 0.545, 3.269], [2.508, 8.662, 3.969], [0.342, 5.459, 6.986], [7.448, 9.64, 8.056], [4.461, 2.446, 4.783], [9.473, 4.658, 3.067], [8.764, 3.667, 8.205], [5.041, 7.939, 2.571], [4.975, 4.984, 3.916], [0.315, 2.633, 1.662], [2.575, 9.801, 8.568], [4.404, 6.525, 9.745], [4.914, 0.091, 7.065]], "O": [[7.588, 7.877, 3.507], [3.496, 1.841, 8.352], [6.787, 5.197, 9.195], [6.275, 2.966, 6.926], [6.939, 6.69, 5.757], [8.338, 9.489, 0.198], [10.167, 7.891, 1.203], [6.937, 3.378, 3.434], [8.846, 1.433, 9.829], [7.295, 0.935, 4.356], [4.792, 2.686, 2.141], [5.912, 9.067, 5.043], [5.256, 7.898, 7.48], [5.012, 5.293, 7.283], [1.765, 3.024, 4.092], [9.128, 7.518, 7.031], [6.248, 2.532, 10.289], [8.458, 1.608, 6.607], [7.893, 1.639, 1.722], [4.34, 7.06, 5.187], [2.783, 6.404, 7.527], [5.594, 4.839, 1.071], [6.838, 6.96, 0.779], [6.415, 10.032, 2.447]], "Si": [[2.699, 2.276, 9.763], [3.328, 0.481, 7.403], [5.665, 7.64, 5.851], [3.469, 9.845, 10.134], [1.981, 5.339, 6.519], [4.298, 6.482, 8.088], [7.794, 2.463, 0.352], [8.771, 0.951, 5.18], [8.646, 10.244, 9.157], [9.636, 9.412, 1.243], [1.948, 0.096, 1.606], [0.676, 2.088, 3.292], [3.325, 8.049, 2.506], [6.144, 8.74, 3.466], [1.421, 7.694, 4.969], [2.032, 10.096, 4.818], [10.149, 6.619, 8.025], [5.236, 3.337, 3.582], [9.053, 8.592, 4.013], [8.521, 3.611, 3.996], [2.846, 2.621, 5.321], [1.159, 9.034, 8.021], [8.35, 4.762, 9.364], [9.978, 4.234, 1.492], [7.909, 3.173, 6.898], [0.102, 6.786, 0.021], [3.626, 6.008, 4.091], [7.731, 0.523, 2.812], [0.19, 1.719, 0.195], [8.822, 9.131, 7.04], [5.901, 5.998, 10.288], [5.683, 9.546, 8.186], [5.002, 3.336, 0.682]]}}, "run_times": ["melt and quench on the learned potential PET-MAD-S 1.6 (with VASP's single points, to correct its pressure), 6 runs (96 to 103 atoms): 4,830 to 5,321 s each on 4 vCPUs (AMD EPYC).", "r²SCAN+rVV10 relaxation in VASP, 6 runs (96 to 103 atoms): 200 to 390 s each on 16 vCPUs (AMD EPYC, Intel Xeon).", "r²SCAN response to a field in VASP, 4 runs (96 to 100 atoms): 603 to 858 s each on 16 vCPUs (AMD EPYC, Intel Xeon).", "r²SCAN+rVV10 force constants in VASP, 4 runs (96 to 100 atoms): 363 to 887 s each on 16 vCPUs (AMD EPYC, Intel Xeon).", "r²SCAN+rVV10 elastic constants in VASP, 6 runs (96 to 103 atoms): 497 to 1,014 s each on 16 vCPUs (AMD EPYC, Intel Xeon).", "HSE06 levels in VASP, 4 runs (96 to 100 atoms): 92 to 179 s each on 16 vCPUs (AMD EPYC, Intel Xeon).", "r²SCAN optical spectrum in VASP, 4 runs (96 to 100 atoms): 284 to 504 s each on 16 vCPUs (AMD EPYC, Intel Xeon)."]}